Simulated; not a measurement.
{"formula": "Fe3Ge", "space_group": "P6_3/mmc", "property": "relaxed structure and formation energy", "method": {"name": "r²SCAN", "program": "dft", "known_error": "On magnetic metals in our tests, it missed measured formation enthalpies by 0.08 eV per atom and volumes by 2% on average."}, "notes": ["A learned potential took the relaxation's first steps, and DFT finished it. No distortion of lower symmetry was looked for, except any that an order of spins or orbitals brings, so the crystal may be unstable against one.", "The hull is built from a list of measured and predicted phases of these elements, in the same method. Most of those were relaxed by a learned potential and then loosely by DFT, which in a few left the potential's cell as it was.", "In our tests the cohesive energies of 22 transition metals missed by 0.4 eV per atom on average, and a compound carries its elements' errors in proportion.", "The states at the Fermi level are averaged over about 0.1 eV.", "The formation energy is relative to ferromagnetic bcc Fe and diamond Ge.", "A real form can lie above another if it is made at high pressure or temperature. DFT can also misrank two forms, as r²SCAN puts rutile above anatase, and hcp Co above bcc.", "r²SCAN puts the magnetic metals Cr, Fe and Co too low in energy beside many of their compounds, so one that has been made can seem unstable, most of all where that element is among its competing phases. In our tests, the formation energies of CoSb, Co₂P, Zr₂Co, HfCo₂, FeGe, FeSi and Cr₃Si lay about 0.1 to 0.2 eV per atom above measured ones, but those of Pt's alloys with Cr or Fe (CrPt₃, FePt, FePt₃ and Fe₃Pt) lay about as far below.", "r²SCAN can give a metal moments that are too large, or that the real one lacks, and can choose the wrong order."], "values": {"formation_energy_eV_per_atom": -0.039, "energy_above_hull_meV_per_atom": 37, "cohesive_energy_eV_per_atom": 4.51, "band_gap_eV": 0.0, "states_at_fermi_level_per_eV_per_atom": 0.53, "unenhanced_sommerfeld_coefficient_mJ_per_K2_per_mol_of_atoms": 1.26, "density_g_per_cm3": 8.13, "volume_Å3_per_atom": 12.26, "magnetic_order": "ferromagnetic", "kind_of_order_is_decided_in_this_method": true, "net_moment_μB_per_formula_unit": 7.64, "dimensions_of_bonding": 3, "is_polar": false, "nearest_neighbours_Å": {"Fe–Fe": 2.5, "Fe–Ge": 2.59}, "neighbours": {"Fe": "8 Fe (2 at 2.50, 4 at 2.56 and 2 at 2.68 Å) and 4 Ge (2 at 2.59 and 2 at 2.62 Å) [anticuboctahedron]", "Ge": "12 Fe (6 at 2.59 and 6 at 2.62 Å) [anticuboctahedron]"}, "shortest_distances_of_other_pairs_Å": {"Ge–Ge": 3.66}, "lowest_mixture_of_other_formulas": [{"formula": "Fe4Ge", "space_group": "P-1", "share_of_atoms": 0.938, "formation_energy_eV_per_atom": -0.062, "structure_is_by_analogy": true}, {"formula": "Ge", "share_of_atoms": 0.062}], "energy_above_that_mixture_meV_per_atom": 20}, "measured": ["Measured at an unlisted temperature: a = 5.169 Å and c = 4.222 Å (Comptes Rendus Hebdomadaires des Seances de l'Academie des Sciences, Serie C, Sciences Chimiques 269, 309, 1969; COD 1001144). The relaxed volume is 0.5% larger. In the measured cell, the relaxed fractional coordinates put every atom within 0.01 Å of its measured place.", "The measured magnetic order is ferromagnetic, by magnetisation and Mössbauer measurements (Drijver et al., Journal of Physics F: Metal Physics, 1976).", "The measured net moment is 6.55 ± 0.09 μB per formula unit, at 5 K, by vibrating-sample magnetometry, on a polycrystal (Mahat et al., Journal of Alloys and Compounds, 2020).", "Another published value of the net moment is 6 μB per formula unit, by magnetisation measurements (Drijver et al., Journal of Physics F: Metal Physics, 1976).", "The measured Curie temperature is 640 K, by magnetisation and Mössbauer measurements (Drijver et al., Journal of Physics F: Metal Physics, 1976).", "The measured direction of the moments is in the basal plane, at 2 K, from magnetisation curves, on a single crystal (Huang et al., Advanced Science, 2026).", "The measured hardness is 3.99 GPa, a Vickers hardness, under 1.96 N, by microindentation, on a polycrystal (Mahat et al., Journal of Alloys and Compounds, 2020).", "The measured anomalous Hall conductivity is 320 S/cm, in size, the intrinsic part, magnetised in the basal plane, at low temperatures, from the Hall resistivity, on a single crystal (Ghosh et al., arXiv:2507.12777, 2025).", "A real order can be non-collinear, or repeat over a longer distance than any of the few arrangements that are calculated.", "A measured moment includes the orbital part, which a calculation without spin–orbit coupling leaves out.", "Measured: saturation moment per atom 1.65 μB (Ni3Sn type (D019), extrapolated to 0 K).", "Measured: saturation moment per atom 1.65 μB (hexagonal D0_19 (ε), 0 K).", "Measured: saturation moment per atom 1.43 μB (Ni3Sn type).", "Measured: volume 12.21 Å³/atom (diffraction)."], "structure": {"cell": {"a": 5.175, "c": 4.231}, "sites": [["Fe", "6h", 0.8392, 0.6784, 0.25], ["Ge", "2c", "1/3", "2/3", 0.25]], "relaxed_in": "r²SCAN", "before_relaxation": {"source": "a measured one from the Crystallography Open Database", "space_group": "P6_3/mmc", "cell": {"a": 5.169, "c": 4.222}, "sites": [["Fe", "6h", 0.839, 0.678, 0.25], ["Ge", "2c", "1/3", "2/3", 0.25]]}}, "notes_on_the_results": {"notes": ["The crystal lies 37 meV per atom above another structure of this formula, one from the Materials Project in space group Pm-3m. That structure has a formation energy of −0.075 eV per atom and 12.3 Å³ per atom, and is listed with 4 atoms in its primitive cell. On its own mesh of k-points, that structure's gap is zero in r²SCAN (a full calculation may find another magnetic order). The Materials Project or the COD lists a sample in that space group.", "The relaxed crystal is itself among the listed phases, one from the Materials Project, and the Materials Project or the COD lists a sample in its space group."]}, "run_times": {"relaxation_and_ground_state": ["r²SCAN single point, 9 runs (8 atoms): from 5 s (441 k-points, light settings) to 58 s (1,200 k-points, spin-polarised) on 4 vCPUs, summing to 4.7 min.", "r²SCAN single point, 7 runs (16 atoms, spin-polarised): from 17 s (245 k-points, light settings) to 47 s (448 k-points) on 16 vCPUs, summing to 3.2 min.", "r²SCAN relaxation, 5 runs (spin-polarised): from 30 s (8 atoms, 576 k-points, 7 steps) to 8.5 min (16 atoms, 180 k-points, 11 steps) on 16 vCPUs, summing to 14 min.", "r²SCAN single point with band energies (8 atoms, 1,200 k-points, bands at 209 k-points, spin-polarised): 30 s on 16 vCPUs (Intel Xeon).", "Together these used 5.0 vCPU-hours."]}}